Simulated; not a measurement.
{"formula": "Mg2Ag9In", "space_group": "P4/mmm", "property": "relaxed structure and formation energy", "method": {"name": "r²SCAN", "program": "dft", "known_error": "On alloys and other crystals with few anions or none in our tests, it missed measured formation enthalpies by 0.05 eV per atom and volumes by 1.5% on average. Its competing phases and elements may have used any of our builds. Put on one zero, their energies agreed within 0.13 meV per atom in nine of ten, but about one magnetic run in fifty ended in another state."}, "notes": ["A learned potential took the relaxation's first steps, and DFT finished it. No distortion of lower symmetry was looked for, except any that an order of spins or orbitals brings, so the crystal may be unstable against one.", "The hull is built from a list of measured and predicted phases of these elements, in the same method. Most of those were relaxed by a learned potential and then loosely by DFT, which in a few left the potential's cell as it was.", "In our tests the cohesive energies of 22 transition metals missed by 0.4 eV per atom on average, and a compound carries its elements' errors in proportion.", "The states at the Fermi level are averaged over about 0.1 eV.", "A label such as Ag1 counts that element's sites, in the structure's order.", "The formation energy is relative to hcp Mg, fcc Ag and tetragonal In.", "Our list of phases has no other structure of this formula, so none was compared."], "values": {"formation_energy_eV_per_atom": -0.1, "energy_above_hull_meV_per_atom": 5, "cohesive_energy_eV_per_atom": 2.74, "band_gap_eV": 0.0, "states_at_fermi_level_per_eV_per_atom": 0.24, "unenhanced_sommerfeld_coefficient_mJ_per_K2_per_mol_of_atoms": 0.56, "density_g_per_cm3": 8.83, "volume_Å3_per_atom": 17.77, "magnetic_order": "none", "dimensions_of_bonding": 3, "is_polar": false, "nearest_neighbours_Å": {"Ag–Ag": 2.9, "Mg–Ag": 2.91, "Ag–In": 2.93}, "neighbours": {"Mg": "12 Ag (8 at 2.91 and 4 at 2.93 Å) [cuboctahedron]", "Ag1": "4 In at 2.93 Å and 8 Ag at 2.97 Å [cuboctahedron]", "Ag2": "8 Ag (4 at 2.90 and 4 at 2.93 Å) and 4 Mg at 2.91 Å [cuboctahedron]", "Ag3": "8 Ag (4 at 2.90 and 4 at 2.91 Å) and 4 Mg at 2.93 Å [cuboctahedron]", "Ag4": "2 Mg at 2.91 Å, 8 Ag (2 at 2.91, 4 at 2.93 and 2 at 2.97 Å) and 2 In at 2.97 Å [cuboctahedron]", "In": "12 Ag (4 at 2.93 and 8 at 2.97 Å) [cuboctahedron]"}, "lowest_mixture_of_other_formulas": [{"formula": "MgAg3", "space_group": "Cmcm", "share_of_atoms": 0.667, "formation_energy_eV_per_atom": -0.13, "structure_is_by_analogy": true}, {"formula": "Ag3In", "space_group": "Pmmn", "share_of_atoms": 0.333, "formation_energy_eV_per_atom": -0.054, "structure_is_by_analogy": true}], "energy_above_that_mixture_meV_per_atom": 5}, "structure": {"cell": {"a": 4.143, "c": 12.422}, "sites": [["Mg", "2g", 0, 0, 0.336], ["Ag", "1c", 0.5, 0.5, 0], ["Ag", "2e", 0, 0.5, 0.5], ["Ag", "2h", 0.5, 0.5, 0.3361], ["Ag", "4i", 0, 0.5, 0.1716], ["In", "1a", 0, 0, 0]], "relaxed_in": "r²SCAN", "before_relaxation": {"source": "a calculated one from the Alexandria database", "space_group": "P4/mmm", "cell": {"a": 4.156, "c": 12.737}, "sites": [["Mg", "2g", 0, 0, 0.3335], ["Ag", "1c", 0.5, 0.5, 0], ["Ag", "2e", 0, 0.5, 0.5], ["Ag", "2h", 0.5, 0.5, 0.3348], ["Ag", "4i", 0, 0.5, 0.171], ["In", "1a", 0, 0, 0]]}}, "notes_on_the_results": {"notes": ["The relaxed crystal is itself among the listed phases, one from Alexandria.", "No lower state came from starting with parallel spins."]}, "run_times": {"relaxation_and_ground_state": ["The learned potential PET-MAD, first guess at the structure, which DFT may not use (12 atoms): 17 s on 4 vCPUs (AMD EPYC).", "r²SCAN single point, 5 runs (12 atoms): from 12 s (144 k-points, light settings) to 25 s (392 k-points) on 4 vCPUs (AMD EPYC), summing to 89 s.", "r²SCAN relaxation, 2 runs (12 atoms, 6 steps): 8 s (243 k-points) and 17 s (392 k-points) on 16 vCPUs (AMD EPYC).", "r²SCAN single point with band energies (12 atoms, 196 k-points, bands at 121 k-points): 13 s on 16 vCPUs (AMD EPYC).", "Together these used 17 vCPU-minutes."]}}